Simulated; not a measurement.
{"formula": "Ti4PdBi", "space_group": "C2/m", "property": "Bader charges", "method": {"name": "r²SCAN, with Bader's analysis of the density", "program": "our DFT code", "known_error": "In our tests on over 100 crystals, our DFT code's and VASP's mean charges of an element differed by 0.01 e in the median, and by about 0.3 e at most, in perchlorates, where our DFT code's match a calculation with all the electrons."}, "notes": ["Sites are numbered by element in the order of the structure's list, and are given only where an element's atoms differ by 0.05 e or more.", "A Bader charge is not an oxidation state: in a salt it's usually smaller, and in an alloy it also counts how the atoms share the space.", "Our own script averages the atoms' charges, and gives any maximum of the density on a bond between two like atoms of a non-metal or metalloid to those atoms.", "Electrons between the atoms, as in an electride, count as an atom's unless the density has a maximum there.", "The values leave out spin–orbit coupling."], "caution": "The crystal's structure or ground state is in some doubt; see the notes after the results.", "structure": {"cell": {"a": 9.989, "b": 3.39, "c": 6.635, "beta": 108.78}, "sites": [["Ti", "4i", 0.3271, 0, 0.6832], ["Ti", "4i", 0.338, 0, 0.1458], ["Pd", "2a", 0, 0, 0], ["Bi", "2c", 0, 0, 0.5]], "relaxed_in": "r²SCAN", "starting_structure": "a calculated one from the Alexandria database"}, "values": {"mean_charges_e": {"Ti": 0.68, "Pd": -1.56, "Bi": -1.16}, "charges_of_unlike_sites_e": {"Ti1": 0.62, "Ti2": 0.74}, "mean_basin_volumes_Å3": {"Ti": 14.1, "Pd": 22.7, "Bi": 27.4}}, "ground_state": {"method": "r²SCAN", "program": "our DFT code", "energy_above_hull_meV_per_atom": 98, "magnetic_order": "ferromagnetic", "kind_of_order_is_decided_in_this_method": false}, "notes_on_the_results": {"notes": ["The remaining notes are on the crystal's structure and ground state.", "The magnetic order is undecided, since the lowest states are too close to rank with confidence. DFT often gives a metal weak moments that the real one lacks, so this one's may not be real."]}, "run_times": {"this_property": ["Our DFT code, r²SCAN single point with Bader charges (6 atoms, 972 k-points, spin-polarised): 48 s on 16 vCPUs (AMD EPYC)."]}}